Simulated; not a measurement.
{"material": "amorphous SiO₂/largely crystalline HfO₂ with an oxide layer of 75% In and 25% Ca", "family": "dipole layers between amorphous silica and largely crystalline hafnia", "design": {"dopant": "Ca", "codopant": "In", "share": 75}, "added_cations_1e14_per_cm2": {"Ca": 1.81, "In": 5.44}, "method": "Learned potentials made this structure. NEP89 quenched the two films, and PET-MAD relaxed them, and then, with every mass set to 25 u, melted the middle of the stack at 5000 K, held it at 3200 K for 4.5 ps, cooled it to 1400 K in 9 ps and then to 100 K, and relaxed it. r²SCAN at 500 eV (PAW, Γ point, dipole correction) then relaxed it for up to 12 steps, towards 0.12 eV/Å. Atoms tagged 0 stayed where the potentials put them, and those tagged 2 moved as one body. The undoped stacks' and crystalline oxides' values were calculated beforehand in the DFT code, with the same PAW files. A threshold shift is the vacuum step of a blank, which is the same stack with a layer of HfO₂, less this stack's.", "check_against_measurements": "This method missed its check: for six elements, differences between mean shifts were 0.32 V off, where 0.25 was allowed and predicting no change gives 0.44. That supports a large change's direction, and not its size. The other quantities are unchecked. No measured shift was compared for Ca. No measured shift was compared for In.", "limits": "There is no silicon channel, gate metal or fixed charge, and the layer was put at the interface by hand. The potentials have no explicit long-range electrostatics. PET-MAD's energies favour large dipoles more than r²SCAN's do, so it probably exaggerates differences between layers. The slab's free faces can set its gap. The melt's height is fixed by an assumed volume for each oxide, which the added thickness mostly repeats.", "note": "This is one small glass. Its step scatters from glass to glass by 0.6 to 1.2 V, depending on the layer, so only the mean of many is a prediction. A state's shares are as the DFT code divides it among the atoms, and another division would give other shares.", "zero_of_the_shifts": "The blank only adds HfO₂ to HfO₂, which should shift nothing, yet its vacuum step lies 0.26 ± 0.05 V from that of the stack with no layer, for an unknown cause. So the zero of these shifts is unsure by about that much, and those from the blank were mostly more negative than the measured ones.", "threshold_shift_of_all_cells_V": {"mean": -0.485, "standard_error": 0.079, "cells": 127, "mean_from_the_stack_with_no_layer": -0.219}, "r2SCAN": {"vacuum_step_hafnia_less_silica_eV": -0.756, "slab_gap_eV": 3.023, "highest_filled_state_shares": {"O": 0.96, "Si": 0.0, "Hf": 0.01, "In": 0.02, "Ca": 0.0}, "lowest_empty_state_shares": {"O": 0.56, "Si": 0.04, "Hf": 0.05, "In": 0.34, "Ca": 0.02}, "threshold_shift_V": -0.271, "largest_force_left_eV_per_angstrom": 0.052, "dopants": {"Ca": {"effective_coordination_number": 5.18, "oxygen_bond_angstrom": 2.356, "share_of_its_oxygens_on_Si": 0.91, "share_of_its_oxygens_on_Hf": 0.09}, "In": {"effective_coordination_number": 4.8, "oxygen_bond_angstrom": 2.133, "share_of_its_oxygens_on_Si": 0.46, "share_of_its_oxygens_on_Hf": 0.62}}, "Si_O_Si_bridges": 40, "oxygens_on_one_Si": 16, "O_O_bonds": 0}, "structure_from_the_learned_potentials": {"cell_angstrom": [10.5, 10.5, 29.0], "elements": "O Si O Si O O O O O O Si O Si O O O O Si O Si O O O Si O O Si O O O O Si Si Si O O Si O Si O O O O O O O Si Si Si O Si O Si Si O Si O O O O Si O Si Si O O O O O O Si O O Hf O O O O O O O Hf O O Hf O O Hf Hf Hf Hf O O O O O Hf O O O O O Hf O Hf Hf Hf O Hf O Hf Hf O O O Hf O Hf Hf O O O O Hf O O O O O O Hf O O Hf O O Hf O O Hf Hf O O O O O O O O In In In O In Ca O Ca O O In O O In", "tags": "1000110001011011010110111001100111110001110011100010011110000100000001001121121222111222111222112121122121211221121121122122122221122211211222111111111111111111111", "positions_angstrom": [[1.58, 3.581, 10.074], [8.499, 0.38, 6.607], [6.005, 5.307, 8.199], [9.253, 5.872, 7.142], [6.802, 9.454, 12.305], [6.883, 3.571, 10.181], [2.183, 1.842, 8.388], [8.112, 10.235, 8.05], [0.698, 2.908, 6.467], [6.234, 9.061, 9.659], [9.8, 2.844, 7.314], [8.937, 5.866, 10.995], [1.026, 2.134, 9.499], [5.594, 0.103, 7.58], [3.26, 3.735, 12.234], [8.657, 1.573, 11.189], [1.512, 9.627, 8.056], [6.98, 8.521, 10.996], [10.091, 1.973, 8.651], [9.372, 7.115, 9.997], [4.338, 4.188, 9.956], [7.318, 10.379, 5.595], [6.55, 1.082, 9.789], [2.863, 4.288, 10.782], [0.598, 6.493, 15.79], [7.854, 5.862, 6.309], [1.434, 7.113, 6.292], [10.217, 10.344, 12.758], [2.763, 8.31, 10.046], [1.994, 0.681, 6.027], [9.397, 4.352, 7.68], [1.976, 6.803, 16.647], [10.073, 1.226, 11.932], [0.538, 2.423, 14.339], [3.066, 7.313, 15.614], [6.629, 6.97, 11.512], [5.011, 2.874, 6.392], [5.503, 6.865, 6.092], [4.252, 7.87, 6.099], [8.541, 8.409, 10.51], [1.632, 7.769, 12.561], [0.765, 1.195, 10.78], [9.069, 6.907, 8.405], [4.816, 9.271, 5.384], [0.422, 7.334, 10.263], [2.496, 5.858, 10.952], [7.929, 6.23, 12.257], [2.5, 8.381, 8.448], [2.096, 2.129, 6.783], [8.59, 2.023, 6.584], [1.847, 7.351, 11.02], [5.71, 4.23, 5.811], [5.738, 3.947, 9.075], [9.767, 5.761, 16.539], [10.475, 4.836, 17.685], [7.155, 2.058, 10.899], [2.713, 5.575, 17.499], [1.685, 7.072, 7.912], [0.053, 6.23, 6.174], [9.991, 10.393, 6.301], [1.025, 9.971, 6.526], [9.004, 5.151, 15.289], [6.66, 10.376, 8.762], [6.28, 5.552, 6.598], [3.852, 8.416, 7.566], [5.303, 1.534, 5.51], [3.381, 3.003, 6.358], [5.571, 2.79, 7.936], [1.128, 8.597, 5.698], [10.264, 2.536, 12.89], [5.718, 0.02, 5.957], [2.946, 6.941, 5.607], [1.238, 0.021, 19.955], [8.283, 8.921, 18.092], [6.462, 9.276, 21.797], [3.793, 8.202, 18.973], [6.485, 8.165, 18.353], [6.459, 4.03, 21.798], [6.16, 5.507, 16.918], [8.212, 3.704, 23.609], [8.212, 8.955, 23.61], [4.71, 5.144, 22.092], [7.348, 2.641, 16.082], [4.778, 9.784, 16.242], [9.899, 1.16, 19.51], [9.96, 9.278, 21.793], [1.218, 1.261, 23.556], [8.21, 10.392, 22.083], [7.795, 8.779, 14.226], [2.836, 1.339, 19.484], [1.831, 3.65, 17.699], [9.964, 1.303, 21.602], [4.712, 1.261, 23.556], [2.958, 4.031, 21.799], [1.629, 9.796, 15.61], [4.804, 0.438, 19.744], [4.712, 10.391, 22.084], [6.025, 3.288, 18.912], [1.209, 3.701, 23.616], [6.195, 2.128, 12.181], [6.341, 7.679, 14.648], [6.461, 6.554, 21.607], [2.96, 7.807, 23.188], [8.172, 5.376, 19.87], [2.96, 2.554, 23.184], [8.292, 0.991, 16.077], [9.961, 2.557, 23.184], [9.647, 8.228, 19.356], [3.322, 0.54, 15.638], [1.206, 8.954, 23.61], [1.211, 5.142, 22.091], [9.893, 6.307, 19.376], [3.188, 3.202, 19.04], [2.963, 1.308, 21.596], [8.198, 10.456, 19.981], [3.01, 6.528, 19.471], [4.707, 3.702, 23.612], [6.381, 5.156, 18.876], [5.026, 9.533, 18.142], [9.964, 4.027, 21.797], [8.204, 1.264, 23.554], [1.229, 5.561, 19.962], [1.217, 6.514, 23.56], [1.21, 10.394, 22.083], [8.923, 6.772, 17.481], [2.965, 6.557, 21.604], [2.959, 9.282, 21.802], [9.96, 6.553, 21.606], [8.213, 6.513, 23.562], [2.711, 2.573, 16.337], [6.776, 1.545, 19.43], [6.459, 1.304, 21.598], [4.712, 8.951, 23.61], [6.462, 7.805, 23.188], [9.722, 0.096, 17.757], [8.517, 2.483, 19.269], [9.961, 7.81, 23.186], [4.681, 5.528, 19.869], [2.968, 0.217, 17.802], [6.459, 2.556, 23.182], [8.213, 5.143, 22.089], [4.711, 6.511, 23.566], [0.935, 2.183, 18.69], [6.936, 0.31, 17.778], [8.792, 7.256, 13.198], [8.545, 9.155, 16.041], [4.635, 1.843, 14.678], [1.86, 1.486, 14.082], [1.171, 3.944, 14.561], [3.277, 3.379, 14.365], [4.942, 6.617, 15.592], [1.621, 9.732, 13.468], [7.45, 4.928, 13.049], [7.023, 4.391, 15.19], [0.2, 5.811, 13.614], [1.435, 7.632, 17.952], [5.474, 4.341, 12.217], [3.677, 10.05, 13.716], [4.941, 4.797, 14.458], [1.111, 9.673, 17.634], [10.024, 1.835, 15.446], [7.341, 0.282, 14.45], [5.518, 0.501, 13.353]]}, "structure_after_r2SCAN": {"cell_angstrom": [10.5, 10.5, 29.0], "elements": "O Si O Si O O O O O O Si O Si O O O O Si O Si O O O Si O O Si O O O O Si Si Si O O Si O Si O O O O O O O Si Si Si O Si O Si Si O Si O O O O Si O Si Si O O O O O O Si O O Hf O O O O O O O Hf O O Hf O O Hf Hf Hf Hf O O O O O Hf O O O O O Hf O Hf Hf Hf O Hf O Hf Hf O O O Hf O Hf Hf O O O O Hf O O O O O O Hf O O Hf O O Hf O O Hf Hf O O O O O O O O In In In O In Ca O Ca O O In O O In", "tags": "1000110001011011010110111001100111110001110011100010011110000100000001001121121222111222111222112121122121211221121121122122122221122211211222111111111111111111111", "positions_angstrom": [[1.622, 3.519, 10.145], [8.499, 0.38, 6.607], [6.005, 5.307, 8.199], [9.253, 5.872, 7.142], [6.958, 9.642, 12.211], [6.916, 3.588, 10.144], [2.183, 1.842, 8.388], [8.112, 10.235, 8.05], [0.698, 2.908, 6.467], [6.235, 9.066, 9.646], [9.8, 2.844, 7.314], [8.977, 5.942, 10.959], [1.032, 2.105, 9.513], [5.594, 0.103, 7.58], [3.427, 3.801, 12.218], [8.678, 1.582, 11.16], [1.512, 9.627, 8.056], [7.047, 8.614, 10.975], [10.091, 1.973, 8.651], [9.412, 7.18, 9.969], [4.343, 4.238, 9.917], [7.318, 10.379, 5.595], [6.564, 1.096, 9.774], [2.899, 4.302, 10.798], [0.861, 6.746, 15.628], [7.854, 5.862, 6.309], [1.434, 7.113, 6.292], [10.159, 10.361, 12.823], [2.825, 8.305, 10.028], [1.994, 0.681, 6.027], [9.397, 4.352, 7.68], [2.272, 7.088, 16.422], [10.079, 1.217, 11.91], [0.704, 2.599, 14.169], [3.3, 7.581, 15.323], [6.712, 7.092, 11.55], [5.011, 2.874, 6.392], [5.503, 6.865, 6.092], [4.252, 7.87, 6.099], [8.59, 8.491, 10.439], [1.691, 7.881, 12.526], [0.76, 1.097, 10.748], [9.069, 6.907, 8.405], [4.816, 9.271, 5.384], [0.46, 7.425, 10.238], [2.43, 5.858, 10.978], [8.046, 6.38, 12.256], [2.5, 8.381, 8.448], [2.096, 2.129, 6.783], [8.59, 2.023, 6.584], [1.88, 7.396, 11.004], [5.71, 4.23, 5.811], [5.738, 3.947, 9.075], [10.026, 6.061, 16.412], [10.77, 5.181, 17.572], [7.18, 2.074, 10.873], [3.066, 5.87, 17.246], [1.685, 7.072, 7.912], [0.053, 6.23, 6.174], [9.991, 10.393, 6.301], [1.025, 9.971, 6.526], [9.239, 5.393, 15.214], [6.66, 10.376, 8.762], [6.28, 5.552, 6.598], [3.852, 8.416, 7.566], [5.303, 1.534, 5.51], [3.381, 3.003, 6.358], [5.571, 2.79, 7.936], [1.128, 8.597, 5.698], [10.369, 2.57, 12.754], [5.718, 0.02, 5.957], [2.946, 6.941, 5.607], [1.544, 0.349, 19.743], [8.587, 9.313, 17.934], [6.801, 9.66, 21.586], [4.102, 8.574, 18.821], [6.811, 8.503, 18.233], [6.799, 4.413, 21.587], [6.433, 5.926, 16.744], [8.552, 4.087, 23.398], [8.551, 9.338, 23.399], [5.049, 5.527, 21.88], [7.489, 2.918, 16.011], [4.984, 10.023, 16.076], [10.192, 1.565, 19.314], [10.3, 9.661, 21.582], [1.558, 1.645, 23.345], [8.55, 10.776, 21.872], [8.165, 9.124, 14.04], [3.176, 1.705, 19.299], [2.133, 4.016, 17.602], [10.303, 1.686, 21.391], [5.052, 1.645, 23.345], [3.298, 4.414, 21.588], [1.762, 9.918, 15.622], [5.13, 0.81, 19.553], [5.052, 10.775, 21.873], [6.419, 3.756, 18.737], [1.548, 4.085, 23.406], [6.232, 2.206, 12.148], [6.69, 8.035, 14.502], [6.8, 6.937, 21.396], [3.3, 8.191, 22.977], [8.544, 5.798, 19.682], [3.3, 2.938, 22.972], [8.494, 1.307, 15.932], [10.301, 2.94, 22.973], [10.15, 8.671, 19.036], [3.409, 0.739, 15.541], [1.546, 9.338, 23.4], [1.55, 5.526, 21.88], [10.275, 6.697, 19.188], [3.622, 3.517, 18.772], [3.303, 1.691, 21.385], [8.511, 10.821, 19.777], [3.346, 6.877, 19.261], [5.046, 4.085, 23.401], [6.736, 5.64, 18.699], [5.342, 9.874, 17.971], [10.304, 4.41, 21.586], [8.543, 1.648, 23.343], [1.584, 5.875, 19.752], [1.556, 6.898, 23.349], [1.549, 10.777, 21.872], [9.208, 7.108, 17.336], [3.305, 6.941, 21.393], [3.299, 9.665, 21.59], [10.3, 6.937, 21.396], [8.552, 6.897, 23.351], [2.758, 2.83, 16.196], [7.059, 1.969, 19.235], [6.799, 1.688, 21.387], [5.052, 9.335, 23.399], [6.801, 8.189, 22.977], [9.99, 0.517, 17.577], [8.813, 2.87, 19.116], [10.301, 8.193, 22.975], [5.013, 5.907, 19.667], [3.222, 0.527, 17.661], [6.798, 2.94, 22.97], [8.552, 5.527, 21.878], [5.051, 6.894, 23.355], [1.275, 2.66, 18.753], [7.196, 0.64, 17.62], [8.987, 7.412, 13.095], [8.816, 9.5, 15.898], [4.72, 2.027, 14.606], [1.935, 1.542, 13.993], [1.355, 4.113, 14.259], [3.475, 3.662, 14.346], [5.22, 7.007, 15.365], [1.705, 9.831, 13.486], [7.588, 5.074, 13.048], [7.22, 4.68, 15.153], [0.36, 5.994, 13.493], [1.796, 7.847, 17.792], [5.622, 4.433, 12.176], [3.766, 10.176, 13.642], [5.108, 5.079, 14.371], [1.327, 9.88, 17.71], [10.18, 2.185, 15.331], [7.547, 0.574, 14.308], [5.632, 0.593, 13.377]]}, "run_times": ["melt and quench of 2 cells with the learned potential PET-MAD, 64 runs (163 atoms): 2,152 to 5,158 s each on 4 vCPUs (AMD EPYC, Intel Xeon).", "r²SCAN relaxation, 127 runs (163 atoms): 127 to 1,056 s each on 16 vCPUs (AMD EPYC, Intel Xeon).", "HSE06 single point, 4 runs (163 atoms): 449 to 488 s each on 16 vCPUs (AMD EPYC)."]}